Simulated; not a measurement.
{"formula": "TiB", "space_group": "Pnma", "property": "core-level shift in X-ray photoemission", "of": {"line": "B 1s", "reference": "ZrB₂, in space group 191"}, "method": {"name": "r²SCAN without spin–orbit coupling, with a core electron lifted to the Fermi level on one atom in a supercell of 32 atoms, and the valence electrons relaxed (ΔSCF). Our own script subtracts the reference crystal's result", "program": "VASP 6.6.1", "known_error": "In our tests on 43 lines of metals it missed the measured shifts by 0.3 eV on average, and Pd's and Pt's in intermetallics were about 0.6 too high."}, "notes": ["A positive shift is a higher binding energy than the reference's. The initial-state part is from the level's depth in the ground state, and the screening part is positive where the hole is screened less well than in the reference. Satellites, vibrations and surfaces are left out.", "The level's depth is from the crystal's own cell, and the screening part from two runs of the supercell with the same settings, with the hole and without. There the hole's atom is a species of its own, and the others may have softer PAW files.", "The reference was calculated at its measured structure."], "structure": {"cell": {"a": 6.102, "b": 3.048, "c": 4.557}, "sites": [["Ti", "4c", 0.1776, 0.25, 0.1225], ["B", "4c", 0.0301, 0.25, 0.5995]], "relaxed_in": "r²SCAN", "starting_structure": "a measured one from the Crystallography Open Database"}, "values": {"binding_energy_from_the_fermi_level_eV": 186.45, "binding_energy_shift_eV": -1.45, "initial_state_part_eV": -1.22, "screening_part_eV": -0.23, "counted_from": "the Fermi level", "reference_counted_from": "the Fermi level"}, "ground_state": {"method": "r²SCAN", "program": "our DFT code", "energy_above_hull_meV_per_atom": 0, "magnetic_order": "none"}, "run_times": {"this_property": ["VASP, r²SCAN ground state with its core levels, 2 runs: 29 s (3 atoms, 8,379 k-points) and 45 s (8 atoms, 1,008 k-points) on 16 vCPUs (AMD EPYC).", "VASP, r²SCAN ΔSCF core-level binding energy from a ground state and a core-hole run, 2 runs: 2.9 min (32 atoms, 4×4×4 k-mesh) and 12 min (81 atoms, 48 k-points) on 16 vCPUs (AMD EPYC).", "Together these used 4.4 vCPU-hours.", "Its runs, timed or not, include those on its reference."]}}